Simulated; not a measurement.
{"formula": "MgMn(SeO4)2", "space_group": "I-4m2", "property": "magnetic ordering temperature, exchange couplings and magnons", "method": {"name": "r²SCAN+U (U = 1.7 eV on Mn) fit to collinear orders' energies, with a classical Monte Carlo", "program": "The DFT code and UppASD 6.0.2", "known_error": "On oxides and fluorides with a U it was mostly too low, and came within a quarter of the measured ordering temperature for 7 of 9 in our first test but only 1 of 11 in a second, where it gave 0.1 to 2 times the measured one, and it was far too high for a ferromagnetic iodide."}, "notes": ["The couplings are from the energies of collinear orders, with the relaxed crystal held. 6 runs were made, in cells of up to 24 atoms. The k-meshes have 32 to 36 points.", "They are fitted to E = −Σ J e·e over pairs of unit vectors, so a positive J favours parallel spins. There are 3 couplings, out to 6.8 Å, which take in those of longer bonds. They have as many terms as there are energies, so nothing tests the fit.", "The magnons are from linear spin-wave theory without anisotropy.", "The Curie–Weiss temperature is much rougher than an ordering temperature, and can have the wrong sign where couplings compete.", "A coupling's neighbours are the number of such pairs that an atom of its first site has, on average.", "With the same couplings, quantum spins S would have mean-field and Curie–Weiss temperatures (S + 1)/S times as large as these classical ones.", "With a U the couplings and magnons may still be too strong. Classical spins order too low, which can hide that in the temperature.", "The remaining notes are on the crystal's structure and ground state.", "In our tests on oxides of divalent Mn or Ni, the gap in r²SCAN with a U was mostly too narrow, by up to 1.8 eV.", "r²SCAN+U can choose the wrong magnetic order, or give one to a crystal that really has none."], "caution": "Some of these results are doubtful; see the notes after them.", "values": {"neel_temperature_K": 9.3, "mean_field_temperature_K": 23, "curie_weiss_temperature_K": -30, "model_keeps_the_order": true, "magnon_bandwidth_meV": 2.7, "fastest_magnon_speed_km_per_s": 2.0, "slowest_magnon_speed_km_per_s": 0.02, "mean_spins_with_what_they_induce_μB": {"Mn": 5.0}, "chief_couplings": [{"pair": "Mn–Mn", "distance_Å": 5.71, "neighbours": 8, "spins": "half opposed", "J_meV": -0.25}, {"pair": "Mn–Mn", "distance_Å": 6.08, "neighbours": 2, "spins": "parallel", "J_meV": 0.0}, {"pair": "Mn–Mn", "distance_Å": 6.83, "neighbours": 4, "spins": "opposed", "J_meV": -1.47}]}, "structure": {"cell": {"a": 6.832, "c": 6.079}, "sites": [["Mg", "2a", 0, 0, 0], ["Mn", "2c", 0, 0.5, 0.25], ["Se", "2b", 0, 0, 0.5], ["Se", "2d", 0, 0.5, 0.75], ["O", "8i", 0.1836, 0, 0.6754], ["O", "8i", 0.3134, 0, 0.079]], "relaxed_in": "r²SCAN+U (U = 1.7 eV on Mn)", "starting_structure": "a calculated one from the Alexandria database"}, "ground_state": {"method": "r²SCAN+U", "program": "dft", "energy_above_hull_meV_per_atom": 98, "magnetic_order": "antiferromagnetic"}, "notes_on_the_results": {"notes": ["All of one atom's couplings add up to: Mn +5.89 meV. In such a sum each counts as positive where it favours this order. In the model, parallel spins lie 6.9 meV per spin above this order, with the structure held.", "In the model this order is stable against every small turn, so no spiral, canting or other order lies lower.", "In one direction its order has next to no stiffness, since its layers or chains are hardly coupled or since couplings cancel, and a lone layer or chain of such spins never quite orders. So the Monte Carlo's figure is only an estimate: the temperature at which the order spreads across the finite sample that was simulated, or across one of its layers. Whether and where the real crystal orders would depend on its anisotropy and on quantum fluctuations, which are left out."]}, "run_times": {"this_property": ["r²SCAN+U single point, 6 runs (24 atoms, spin-polarised): from 22 s (36 k-points) to 29 s (32 k-points) on 4 vCPUs (AMD EPYC), summing to 2.5 min.", "UppASD, classical Heisenberg Monte Carlo temperature scan with the model's ground state and spin waves (2 spins and 14 couplings per cell, supercells of some thousands of spins): 31 s on 16 vCPUs (AMD EPYC).", "Together these used 18 vCPU-minutes."]}}